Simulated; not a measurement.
{"formula": "TiCuGe", "space_group": "Pnma", "property": "relaxed structure and formation energy", "method": {"name": "r²SCAN", "program": "dft", "known_error": "On alloys and other crystals with few anions or none in our tests, it missed measured formation enthalpies by 0.05 eV per atom and volumes by 1.5% on average. Its competing phases and elements may have used one too. Put on one zero, their energies agreed within 0.13 meV per atom in nine of ten, but about one magnetic run in fifty ended in another state."}, "notes": ["A learned potential took the relaxation's first steps, and DFT finished it. No distortion of lower symmetry was looked for, except any that an order of spins or orbitals brings, so the crystal may be unstable against one.", "The hull is built from a list of measured and predicted phases of these elements, in the same method. Most of those were relaxed by a learned potential and then loosely by DFT, which in a few left the potential's cell as it was.", "In our tests the cohesive energies of 22 transition metals missed by 0.4 eV per atom on average, and a compound carries its elements' errors in proportion.", "The states at the Fermi level are averaged over about 0.1 eV.", "The formation energy is relative to ω-Ti (lower in r²SCAN than its usual form), fcc Cu and diamond Ge.", "A real form can lie above another if it is made at high pressure or temperature. DFT can also misrank two forms, as r²SCAN puts rutile above anatase, and hcp Co above bcc."], "values": {"formation_energy_eV_per_atom": -0.46, "energy_above_hull_meV_per_atom": 22, "cohesive_energy_eV_per_atom": 4.61, "band_gap_eV": 0.0, "states_at_fermi_level_per_eV_per_atom": 0.59, "unenhanced_sommerfeld_coefficient_mJ_per_K2_per_mol_of_atoms": 1.4, "density_g_per_cm3": 7.09, "volume_Å3_per_atom": 14.37, "magnetic_order": "none", "dimensions_of_bonding": 3, "is_polar": false, "nearest_neighbours_Å": {"Cu–Ge": 2.38, "Ti–Ge": 2.65}, "neighbours": {"Ti": "5 Ge (2 at 2.65, 1 at 2.66 and 2 at 2.74 Å), 6 Cu at 2.83 to 2.94 Å and 4 Ti (2 at 3.27 and 2 at 3.29 Å)", "Cu": "4 Ge (2 at 2.38, 1 at 2.39 and 1 at 2.47 Å), 6 Ti at 2.83 to 2.94 Å and 2 Cu at 2.87 Å [distorted cuboctahedron]", "Ge": "4 Cu (2 at 2.38, 1 at 2.39 and 1 at 2.47 Å) and 5 Ti (2 at 2.65, 1 at 2.66 and 2 at 2.74 Å)"}, "shortest_distances_of_other_pairs_Å": {"Ge–Ge": 3.68}, "lowest_mixture_of_other_formulas": [{"formula": "Ti5Ge4", "space_group": "Pnma", "share_of_atoms": 0.5, "formation_energy_eV_per_atom": -0.737, "structure_is_from": "the Materials Project"}, {"formula": "Cu", "share_of_atoms": 0.278}, {"formula": "TiCuGe2", "space_group": "P4/nmm", "share_of_atoms": 0.222, "formation_energy_eV_per_atom": -0.341, "structure_is_by_analogy": true}], "energy_above_that_mixture_meV_per_atom": -16}, "structure": {"cell": {"a": 6.263, "b": 3.799, "c": 7.246}, "sites": [["Ti", "4c", 0.0212, 0.25, 0.1847], ["Cu", "4c", 0.1526, 0.25, 0.5672], ["Ge", "4c", 0.2632, 0.25, 0.8832]], "relaxed_in": "r²SCAN", "before_relaxation": {"source": "a calculated one from the Materials Project", "space_group": "Pnma", "cell": {"a": 6.271, "b": 3.794, "c": 7.257}, "sites": [["Ti", "4c", 0.0216, 0.25, 0.1835], ["Cu", "4c", 0.1525, 0.25, 0.5665], ["Ge", "4c", 0.2638, 0.25, 0.8818]]}}, "notes_on_the_results": {"notes": ["The crystal lies 22 meV per atom above another structure of this formula, one built by analogy with a form of HfCuGe, in space group I4/mmm. That structure has a formation energy of −0.483 eV per atom and 14.5 Å³ per atom, and is listed with 6 atoms in its primitive cell. On its own mesh of k-points, that structure's gap is zero in r²SCAN.", "The relaxed crystal is itself among the listed phases, one from the Materials Project, and the Materials Project or the COD lists a sample in its space group.", "No lower state came from starting with parallel or opposed spins."]}, "run_times": {"relaxation_and_ground_state": ["r²SCAN single point, 12 runs: from 9 s (12 atoms, 192 k-points, light settings) to 2.4 min (24 atoms, 96 k-points, spin-polarised, light settings) on 4 vCPUs, summing to 7.5 min.", "r²SCAN relaxation (12 atoms, 224 k-points, 6 steps): 17 s on 4 vCPUs (AMD EPYC 9R45).", "r²SCAN single point with band energies (12 atoms, 270 k-points, bands at 246 k-points): 24 s on 16 vCPUs (Intel Xeon).", "Together these used 37 vCPU-minutes."]}}